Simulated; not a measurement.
{"material": "amorphous As₃₅Ge₂₃Ag₅Se₃₇", "nominal_atomic_percent": {"Ag": 5.0, "As": 35.0, "Ge": 23.0, "Se": 37.0}, "how_its_cells_were_made": "The learned potential PET-MAD-S 1.6 cooled 6 melts of about 100 atoms (starting temperature 1000 to 1100 K) at 7.9 to 8.9 K/ps, under 1 GPa and with its pressure corrected to DFT's, to 45% of their starting temperature, and then to 300 K in a few ps. VASP, in r²SCAN+rVV10 without spin, then relaxed each glass's atoms and volume at 0 K. The melts were cooled under a load, which was chosen to bring six trial glasses near their measured densities. So fast a quench leaves more disorder than a real glass has, and the composition may really crystallise or unmix.", "cells": 6, "density": {"method": "The volume that VASP's r²SCAN+rVV10 gave after the learned potential's quench.", "known_error": "It was about 4% under the measured density in 32 chalcogenide glasses and films.", "g_per_cm3": 4.9}, "thermal_conductivity": {"method": "Calculated by the harmonic theory of Allen and Feldman, in r²SCAN+rVV10 without spin, by our plane-wave PAW DFT code. That relaxed each cell's atoms again at its volume, to 0.003 eV/Å, and found its force constants by perturbation theory, at 420 eV and Γ. They were interpolated to 4×4×4 wavevectors, with the long-ranged forces of the Born charges. Those forces are left out in cells 1, 3, 4, 5 and 6, and the levels there are smeared by 0.05 eV. A mode's diffusivity sums its couplings to the others by the heat flux, and we gave that sum's delta function a Gaussian's standard deviation of 0.41 to 0.42 meV, which is four spacings of the lower half of the modes. The modes have Bose–Einstein statistics, and the structure is frozen at every temperature. Anharmonicity, the long free paths of sound waves, any electrons' heat and a film's interfaces are left out.", "known_error": "It usually reads low, and it failed its check on changes. For about 35 chalcogenide glasses and films at room temperature, it gave a median of about 0.75 of the measured value, and 0.6 to 1.15 for eight in ten. Most bulk selenides read about 0.7, as did Ge₂Sb₂Te₅, the best-measured film, while one laboratory's films and two Te-rich glasses mostly read high. It followed the changes among bulk Ge–Ga–Se glasses, but among like tellurides it did worse than assuming none. Other temperatures are unchecked, and many such glasses soften or crystallise below 600 K.", "numerical_tests": "In tests on about ten chalcogenide cells, another k-point moved the value at 300 K by up to 4%, and the recommended 500 eV by about 1% at most. Leaving out the Born charges' forces lowered it by 2 to 6%. VASP's force constants, with our own sum, gave 7% more in one cell. Twice the atoms moved GeSe₂'s by −1 ± 3%.", "at_300_k_w_per_m_k": 0.181, "its_standard_error_over_the_cells": 0.005, "by_cell_at_300_k_w_per_m_k": {"1": 0.186, "2": 0.196, "3": 0.18, "4": 0.186, "5": 0.174, "6": 0.162}, "thermal_diffusivity_at_300_k_mm2_per_s": 0.121, "by_temperature_w_per_m_k": {"100 K": 0.161, "150 K": 0.172, "200 K": 0.177, "250 K": 0.179, "300 K": 0.181, "400 K": 0.182, "500 K": 0.183, "600 K": 0.183}, "notes_on_the_results": {"cautions": ["Cell 5: Its response to a field was very uneven, or off by over 10% by the program's estimate, so it was run again without the field.", "Cell 6: Its response to a field was very uneven, or off by over 10% by the program's estimate, so it was run again without the field."]}}, "minimum_thermal_conductivity": {"method": "Cahill and Pohl's formula, for comparison, with the speeds of sound from Voigt's averages of VASP's r²SCAN+rVV10 elastic constants. For those a learned potential proposed how the ions follow a strain.", "known_error": "It reads high. For about 35 chalcogenides, the value at 300 K was a median 1.3 times the measured one, and 1.1 to 2.1 for eight in ten. Such cells' Young's moduli average about 14% under the measured ones, so the speeds are probably a little low.", "longitudinal_and_transverse_speeds_km_per_s": [2.78, 1.52], "at_300_k_w_per_m_k": 0.36, "at_high_temperature_w_per_m_k": 0.37}, "thermodynamics": {"method": "Our harmonic sums over the same r²SCAN+rVV10 modes of our DFT code, at constant volume.", "known_error": "They weren't checked against measurements. They leave out anharmonicity, expansion, the glass transition and the configurational entropy.", "heat_capacity_j_per_g_k": {"100 K": 0.222, "150 K": 0.267, "200 K": 0.288, "250 K": 0.299, "300 K": 0.306, "400 K": 0.312, "500 K": 0.316, "600 K": 0.317}, "vibrational_entropy_at_300_k_j_per_k_and_mole_of_atoms": 40.0, "zero_point_energy_mev_per_atom": 26.9}, "vibrations": {"method": "Our sums over the same harmonic r²SCAN+rVV10 modes and Allen–Feldman diffusivities of our DFT code, with the cells pooled. A participation ratio is 1 where all atoms share a mode's energy equally.", "known_error": "They weren't checked against measurements. In four cells of various glasses, VASP's wavenumbers agreed within about 5 cm⁻¹ (root mean square). So small a cell describes the lowest band poorly, and overstates a localised mode's participation ratio.", "columns": ["per cent of the modes", "their mean diffusivity in mm²/s", "per cent of the conductivity at 300 K", "their mean participation ratio at Γ", "per cent of the infrared intensity at Γ, by the Born charges of cell 2"], "by_wavenumber_per_cm": {"0 to 20": [1.6, 0.547, 7.6, 0.21, 0.7], "20 to 40": [7.2, 0.306, 19.3, 0.36, 1.6], "40 to 60": [9.7, 0.241, 20.3, 0.44, 3.1], "60 to 80": [10.4, 0.197, 17.7, 0.47, 5.3], "80 to 100": [10.2, 0.155, 13.5, 0.47, 5.9], "100 to 120": [8.9, 0.114, 8.7, 0.43, 4.0], "120 to 140": [5.9, 0.07, 3.5, 0.3, 4.6], "140 to 160": [3.7, 0.037, 1.2, 0.15, 2.4], "160 to 180": [4.0, 0.024, 0.8, 0.14, 8.8], "180 to 200": [5.4, 0.028, 1.2, 0.15, 10.1], "200 to 220": [6.3, 0.022, 1.1, 0.16, 11.2], "220 to 240": [9.1, 0.029, 2.1, 0.2, 15.5], "240 to 260": [8.5, 0.029, 1.9, 0.19, 12.0], "260 to 280": [6.0, 0.021, 1.0, 0.13, 8.8], "280 to 300": [2.5, 0.01, 0.2, 0.06, 5.4], "300 to 320": [0.7, 0.001, 0.0, 0.03, 0.6]}}, "run_times": ["r²SCAN+rVV10 relaxation, perturbation theory and Allen–Feldman sums in our DFT code, 5 runs (100 atoms): 2,911 to 3,532 s each on 16 vCPUs (AMD EPYC).", "r²SCAN+rVV10 relaxation, perturbation theory with a field and Allen–Feldman sums in our DFT code, 3 runs (100 atoms): 3,254 to 4,119 s each on 16 vCPUs (AMD EPYC)."]}